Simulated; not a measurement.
{"subject": "Diffusion of Re along the coincidence interface of Ir(111) with O-terminated α-quartz SiO2(0001)", "series": ["Solutes and the host's own atoms diffusing along the coincidence interface of Ir(111) with O-terminated α-quartz SiO2(0001), in which the moving element changes", "Diffusion of Re along interfaces of Ir (fcc), in which the liner or cap changes"], "method": "Plane-wave PAW r²SCAN, at a cutoff of 570 eV, with no spin–orbit coupling, zero-point energy, tunnelling or entropy. The periodic cell has 146 sites and one defect, 9.8 Å from its images. Its size is fixed, as are the atoms at its second interface, 12.7 Å away through the Ir and 11.2 Å on the other side. The perfect crystal's cell has 108 sites, and meshes that are about as dense. A learned potential proposed the defect's forms and the hops between them, some of several atoms at once, from 4.5 Å into the Ir, where heights are negative, to 1.0 Å beyond the interface. The guest wasn't tried on the sites of the SiO2 or inside that, where it may lie lower. An optimiser of ours then relaxed on r²SCAN's forces the forms that might be lowest, and the forms and saddles of the lowest routes, aiming at 0.03 eV/Å, on 6 k-points and with a Gaussian smearing of 0.25 eV. Those runs had no spin. It passed by those of the host's hops that the potential, corrected by the case's DFT results, put about 0.3 eV or more under their route's top. For some lesser hop it found only a path that stays under the route's top, and no saddle. Hops in which atoms pass from site to site in a ring round the cell were left out. Each relaxed hop was traced from end to end, in steps that move no atom by more than about 1 Å, so a short one may have no points but its ends and its top. No frequencies were calculated. Each energy is a single point on 31 k-points, with a search for lower electronic states, extrapolated from a smearing of 0.15 eV. There the program solves a few k-points and interpolates to the rest, and the search's trials take a coarser mesh. The other methods are such single points on r²SCAN's deciding structures, on 31 k-points, scaled to their own volume of Ir: PBEsol (510 eV, lengths × 0.9959) and RPBE (510 eV, lengths × 1.011). Lengths, charges and moments are r²SCAN's. A route is a chain of hops that carries Re on without end, at least partly along the named direction, and its migration barrier is its highest point over that defect's lowest form. A guest and its vacancy or extra atom travel together, within about half the cell's width, so routes on which they part are left out. Each activation energy counts from the lowest state in its own cell, so where the interface binds the mover it can have a higher one than the crystal and still carry more. An activation energy adds the cost of forming that defect from the lowest state of Re in the same cell, with the host's atoms taken from or given to the perfect crystal.", "known_errors": "In random cases without a gap, a second search, twice as hard and on another potential, changed the easiest direction's value by 0.03 eV on average (2% of the mean value), and by over 0.1 eV in 4 of 32, and the other direction's by 0.02 eV on average (1% of the mean value), and by over 0.1 eV in 3 of 32. In tests, mostly of metals' grain boundaries, a new search in a cell of about twice the area changed the easiest direction's value by 0.15 eV on average (8% of the mean value), and by over 0.1 eV in 7 of 12, and the other direction's by 0.13 eV on average (6% of the mean value), and by over 0.1 eV in 3 of 11. One ordered boundary or interface at 0 K isn't a real one, which is more disordered and has many routes.", "lab_check": "This sort missed its lab check, of activation energies along wires' interfaces. Differences between liners or caps were off by 0.39 eV, or 128% of their measured size. Real liners and caps are often amorphous, and ours are crystals.", "clean_interface": {"method": "r²SCAN", "surface_cells_of_wire_and_partner": [13, 4], "angle_between_their_shortest_lattice_vectors_deg": 13.9, "wire_strain_percent": 0, "partner_principal_strains_percent": [-0.4, -0.4], "wire_thickness_A": 12.7, "partner_thickness_A": 11.1, "wire_atoms_in_a_full_layer": 13, "wire_atoms_added_at_the_interface": 0, "wires_outer_layers": [{"atoms": 13, "spacing_from_the_partners_first_layer_A": 1.86}], "pairs_across_the_interface": {"Ir-O": {"shortest_A": 1.94, "within_2.48_A": {"pairs_per_nm2": 14.4, "mean_A": 2.1}}, "Ir-Si": {"shortest_A": 3.01, "within_3.02_A": {"pairs_per_nm2": 1.2, "mean_A": 3.01}}}, "work_of_parting_one_layer_within_the_wire_J_m2": 5.17, "partner": "Every layer of it has distorted, by 0.25 to 0.74 Å.", "found_by": "learned potentials' searches over translations and the number of the wire's atoms, with the lowest forms relaxed in r²SCAN. The orientation and termination were chosen, and the interface was kept sharp."}, "doubts": ["Some of these results are doubtful; see the notes after them."], "in_the_perfect_crystal": [{"defect": "Re on a site", "searched": {"PET-MAD": {"starts": 5, "forms": 1}, "r²SCAN": {"forms": 1}}, "forms": [{"form": "A", "Re": {"neighbours_A": {"Ir": [2.7, 2.7, 2.7, 2.7, 2.7, 2.7, 2.7, 2.7, 2.7, 2.7, 2.7, 2.7]}, "next_atom_beyond_those_A": 3.85, "Voronoi_volume_A3": 13.9, "from_the_nearest_Ir_site_A": 0.0, "Bader_charge_e": 0.84}, "over_the_lowest_form_eV": {"r²SCAN": 0.0}}], "lowest_form_over_the_lowest_state_of_Re_here_eV": {"r²SCAN": 0.0, "PBEsol": 0.0, "RPBE": 0.0}}, {"defect": "Re in place of Ir, with one Ir vacancy", "searched": {"PET-MAD": {"starts": 20, "forms": 6, "paths": 12}, "r²SCAN": {"forms": 4, "paths": 1}}, "forms": [{"form": "A", "Re": {"neighbours_A": {"Ir": [2.68, 2.68, 2.68, 2.68, 2.7, 2.7, 2.71, 2.71, 2.71, 2.71, 2.71, 2.74]}, "next_atom_beyond_those_A": 3.83, "Voronoi_volume_A3": 14.0, "from_the_nearest_Ir_site_A": 0.03, "Bader_charge_e": 0.85}, "emptiest_Ir_site_before_it_was_emptied": {"neighbours_A": {"Ir": [2.72, 2.72, 2.72, 2.72, 2.72, 2.72, 2.72, 2.72, 2.72, 2.72, 2.72, 2.72]}, "next_atom_beyond_those_A": 3.84, "Voronoi_volume_A3": 14.2}, "nearest_atom_to_that_site_now_A": 2.68, "Re_to_that_A": 5.4, "over_the_lowest_form_eV": {"r²SCAN": 0.0}}, {"form": "B", "Re": {"neighbours_A": {"Ir": [2.69, 2.69, 2.7, 2.7, 2.7, 2.7, 2.7, 2.7, 2.7, 2.7, 2.7, 2.7]}, "next_atom_beyond_those_A": 3.84, "Voronoi_volume_A3": 13.9, "from_the_nearest_Ir_site_A": 0.0, "Bader_charge_e": 0.84}, "emptiest_Ir_site_before_it_was_emptied": {"neighbours_A": {"Ir": [2.72, 2.72, 2.72, 2.72, 2.72, 2.72, 2.72, 2.72, 2.72, 2.72, 2.72, 2.72]}, "next_atom_beyond_those_A": 3.84, "Voronoi_volume_A3": 14.2}, "nearest_atom_to_that_site_now_A": 2.67, "Re_to_that_A": 7.19, "over_the_lowest_form_eV": {"r²SCAN": 0.03}}, {"form": "C", "Re": {"neighbours_A": {"Ir": [2.68, 2.68, 2.68, 2.68, 2.7, 2.7, 2.7, 2.7, 2.72, 2.72, 2.72, 2.72]}, "next_atom_beyond_those_A": 3.84, "Voronoi_volume_A3": 13.9, "from_the_nearest_Ir_site_A": 0.03, "Bader_charge_e": 0.83}, "emptiest_Ir_site_before_it_was_emptied": {"neighbours_A": {"Ir": [2.72, 2.72, 2.72, 2.72, 2.72, 2.72, 2.72, 2.72, 2.72, 2.72, 2.72, 2.72]}, "next_atom_beyond_those_A": 3.84, "Voronoi_volume_A3": 14.2}, "nearest_atom_to_that_site_now_A": 2.68, "Re_to_that_A": 3.81, "over_the_lowest_form_eV": {"r²SCAN": 0.09}}, {"form": "D", "Re": {"neighbours_A": {"Ir": [2.66, 2.66, 2.66, 2.66, 2.68, 2.69, 2.69, 2.71, 2.71, 2.71, 2.72]}, "next_atom_beyond_those_A": 3.8, "Voronoi_volume_A3": 14.7, "from_the_nearest_Ir_site_A": 0.02, "Bader_charge_e": 0.84}, "emptiest_Ir_site_before_it_was_emptied": {"neighbours_A": {"Ir": [2.72, 2.72, 2.72, 2.72, 2.72, 2.72, 2.72, 2.72, 2.72, 2.72, 2.72, 2.72]}, "next_atom_beyond_those_A": 3.84, "Voronoi_volume_A3": 14.2}, "nearest_atom_to_that_site_now_A": 2.66, "Re_to_that_A": 2.7, "over_the_lowest_form_eV": {"r²SCAN": 0.2}}], "lowest_form_over_the_lowest_state_of_Re_here_eV": {"r²SCAN": 1.61, "PBEsol": 1.86, "RPBE": 1.53}, "main_hops": [{"hop": 1, "between_forms": ["D", "D"], "atoms_that_move_A": [["Re", 2.68]], "Re_at_the_top": {"neighbours_A": {"Ir": [2.46, 2.46, 2.46, 2.46, 2.92, 2.92, 2.94, 2.94]}, "next_atom_beyond_those_A": 3.59, "Voronoi_volume_A3": 17.6, "Bader_charge_e": 0.88, "moment_muB": 1.01}, "top_over_its_two_ends_eV": {"r²SCAN": [3.18, 3.18]}, "top_over_the_lowest_form_eV": {"r²SCAN": 3.38}}], "lowest_route_in_any_direction": {"hops_in_a_repeat": 4, "repeat_A": 2.72, "highest_hop": 1, "migration_barrier_eV": {"r²SCAN": 3.38, "PBEsol": 3.6, "RPBE": 3.25}}}, {"defect": "Re as an interstitial, or on a site beside an interstitial Ir atom", "not_calculated": "The learned potential put this defect's forms, and any routes that it found, over 1 eV above another's."}], "at_the_interface": [{"defect": "Re on a site", "searched": {"PET-MAD": {"starts": 42, "forms": 26}, "r²SCAN": {"forms": 5}}, "forms": [{"form": "A", "Re": {"height_A": -0.67, "neighbours_A": {"O": [2.05, 2.08]}, "next_atom_beyond_those_A": 2.63, "Voronoi_volume_A3": 13.0, "from_the_nearest_Ir_site_A": 0.08, "Bader_charge_e": 1.22}, "over_the_lowest_form_eV": {"r²SCAN": 0.0}}], "lowest_form_over_the_lowest_state_of_Re_here_eV": {"r²SCAN": 0.0, "PBEsol": 0.0, "RPBE": 0.0}}, {"defect": "Re in place of Ir, with one Ir vacancy", "searched": {"PET-MAD": {"starts": 292, "forms": 291, "paths": 303}, "r²SCAN": {"forms": 34, "paths": 9, "further_tops_looked_at": 13}}, "forms": [{"form": "A", "Re": {"height_A": -0.76, "neighbours_A": {"O": [2.04, 2.04]}, "next_atom_beyond_those_A": 2.64, "Voronoi_volume_A3": 13.0, "from_the_nearest_Ir_site_A": 0.09, "Bader_charge_e": 1.25}, "emptiest_Ir_site_before_it_was_emptied": {"height_A": -1.0, "neighbours_A": {"O": [2.06]}, "next_atom_beyond_those_A": 2.62, "Voronoi_volume_A3": 13.9}, "nearest_atom_to_that_site_now_A": 1.98, "Re_to_that_A": 2.84, "over_the_lowest_form_eV": {"r²SCAN": 0.0}}, {"form": "B", "Re": {"height_A": -0.62, "neighbours_A": {"O": [1.94, 2.06]}, "next_atom_beyond_those_A": 2.64, "Voronoi_volume_A3": 13.0, "from_the_nearest_Ir_site_A": 0.13, "Bader_charge_e": 1.32}, "emptiest_Ir_site_before_it_was_emptied": {"height_A": -1.0, "neighbours_A": {"O": [2.06]}, "next_atom_beyond_those_A": 2.62, "Voronoi_volume_A3": 13.9}, "nearest_atom_to_that_site_now_A": 2.09, "Re_to_that_A": 2.92, "over_the_lowest_form_eV": {"r²SCAN": 0.02}}, {"form": "C", "Re": {"height_A": -0.69, "neighbours_A": {"O": [1.93, 2.14]}, "next_atom_beyond_those_A": 2.6, "Voronoi_volume_A3": 13.2, "from_the_nearest_Ir_site_A": 0.12, "Bader_charge_e": 1.28}, "emptiest_Ir_site_before_it_was_emptied": {"height_A": -0.96, "neighbours_A": {"O": [2.18]}, "next_atom_beyond_those_A": 2.65, "Voronoi_volume_A3": 14.3}, "nearest_atom_to_that_site_now_A": 2.43, "Re_to_that_A": 2.71, "over_the_lowest_form_eV": {"r²SCAN": 0.06}}, {"form": "D", "Re": {"height_A": -0.84, "neighbours_A": {"O": [1.97, 2.15]}, "next_atom_beyond_those_A": 2.65, "Voronoi_volume_A3": 12.8, "from_the_nearest_Ir_site_A": 0.17, "Bader_charge_e": 1.24}, "emptiest_Ir_site_before_it_was_emptied": {"height_A": -0.67, "neighbours_A": {"O": [2.12, 2.17]}, "next_atom_beyond_those_A": 2.66, "Voronoi_volume_A3": 13.6}, "nearest_atom_to_that_site_now_A": 1.98, "Re_to_that_A": 2.83, "over_the_lowest_form_eV": {"r²SCAN": 0.88}}], "lowest_form_over_the_lowest_state_of_Re_here_eV": {"r²SCAN": 0.41, "PBEsol": 0.5, "RPBE": 0.24}, "main_hops": [{"hop": 1, "between_forms": ["B", "D"], "atoms_that_move_A": [["Re", 2.93], ["O", 0.96]], "Re_at_the_top": {"height_A": -0.35, "neighbours_A": {"O": [1.9, 1.93]}, "next_atom_beyond_those_A": 2.37, "Voronoi_volume_A3": 14.9, "Bader_charge_e": 1.5, "moment_muB": 0.88}, "top_over_its_two_ends_eV": {"r²SCAN": [2.75, 1.9]}, "top_over_the_lowest_form_eV": {"r²SCAN": 2.77}}], "lowest_route_along_[-101]": {"hops_in_a_repeat": 18, "repeat_A": {"[-101]": 6.8, "[1-21]": 7.06}, "highest_hop": 1, "migration_barrier_eV": {"r²SCAN": 2.77, "PBEsol": 3.14, "RPBE": 2.58}}, "lowest_route_along_[1-21]": {"hops_in_a_repeat": 18, "repeat_A": {"[-101]": 6.8, "[1-21]": 7.06}, "highest_hop": 1, "migration_barrier_eV": {"r²SCAN": 2.77, "PBEsol": 3.14, "RPBE": 2.58}}}, {"defect": "Re as an interstitial, or on a site beside an interstitial Ir atom", "searched": {"PET-MAD": {"starts": 320, "forms": 143, "paths": 522}, "r²SCAN": {"forms": 22, "paths": 13, "further_tops_looked_at": 32}}, "forms": [{"form": "A", "Re": {"height_A": 0.86, "neighbours_A": {"O": [1.86, 1.94, 2.26], "Ir": [2.3, 2.35]}, "next_atom_beyond_those_A": 2.79, "Voronoi_volume_A3": 11.8, "from_the_nearest_Ir_site_A": 2.16, "Bader_charge_e": 1.55}, "host_atoms_well_off_their_sites": 1, "over_the_lowest_form_eV": {"r²SCAN": 0.0}}, {"form": "B", "Re": {"height_A": 0.87, "neighbours_A": {"O": [1.85, 1.95, 2.31], "Ir": [2.29, 2.36]}, "next_atom_beyond_those_A": 2.82, "Voronoi_volume_A3": 12.1, "from_the_nearest_Ir_site_A": 2.17, "Bader_charge_e": 1.54}, "host_atoms_well_off_their_sites": 2, "over_the_lowest_form_eV": {"r²SCAN": 0.07}}, {"form": "C", "Re": {"height_A": 0.77, "neighbours_A": {"O": [1.93, 2.11, 2.18], "Ir": [2.35, 2.35, 2.52]}, "next_atom_beyond_those_A": 2.88, "Voronoi_volume_A3": 11.7, "from_the_nearest_Ir_site_A": 2.16, "Bader_charge_e": 1.46}, "host_atoms_well_off_their_sites": 3, "over_the_lowest_form_eV": {"r²SCAN": 1.66}}], "main_hops": [{"hop": 1, "between_forms": ["B", "one that isn't listed"], "atoms_that_move_A": [["Re", 2.68], ["O", 0.88]], "Re_at_the_top": {"height_A": 0.78, "neighbours_A": {"O": [1.94, 2.06, 2.13], "Ir": [2.32, 2.34]}, "next_atom_beyond_those_A": 2.56, "Voronoi_volume_A3": 11.7, "Bader_charge_e": 1.52}, "top_over_the_lowest_form_eV": {"r²SCAN": 2.12}}, {"hop": 2, "between_forms": ["B", "C"], "atoms_that_move_A": [["Re", 2.7], ["O", 0.89], ["O", 0.82]], "Re_at_the_top": {"height_A": 0.83, "neighbours_A": {"O": [2.06, 2.15, 2.16, 2.18], "Ir": [2.3, 2.39]}, "next_atom_beyond_those_A": 2.81, "Voronoi_volume_A3": 10.9, "Bader_charge_e": 1.54, "moment_muB": 0.45}, "top_over_its_two_ends_eV": {"r²SCAN": [2.13, 0.55]}, "top_over_the_lowest_form_eV": {"r²SCAN": 2.21}}], "lowest_route_along_[-101]": {"hops_in_a_repeat": 8, "repeat_A": {"[-101]": 6.8, "[1-21]": 7.06}, "highest_hop": 2, "migration_barrier_eV": {"r²SCAN": 2.21, "PBEsol": 1.83, "RPBE": 2.17}}, "lowest_route_along_[1-21]": {"hops_in_a_repeat": 8, "repeat_A": {"[-101]": 6.8, "[1-21]": 7.06}, "highest_hop": 2, "migration_barrier_eV": {"r²SCAN": 2.21, "PBEsol": 1.83, "RPBE": 2.17}}}], "result": {"in the perfect crystal": {"carried_in_r²SCAN_by": "Re in place of Ir, with one Ir vacancy", "activation_energy_eV": {"r²SCAN": 4.99, "PBEsol": 5.46, "RPBE": 4.78}}, "along [-101]": {"carried_in_r²SCAN_by": "Re as an interstitial, or on a site beside an interstitial Ir atom", "activation_energy_eV": {"r²SCAN": 2.81, "PBEsol": 2.89, "RPBE": 2.82}}, "along [1-21]": {"carried_in_r²SCAN_by": "Re as an interstitial, or on a site beside an interstitial Ir atom", "activation_energy_eV": {"r²SCAN": 2.81, "PBEsol": 2.89, "RPBE": 2.82}}, "segregation_energy_eV_negative_if_bound": {"r²SCAN": -0.6, "PBEsol": -0.61, "RPBE": -0.57}, "easiest_top_over_the_lowest_state_in_the_perfect_crystal_eV": {"r²SCAN": 2.21, "PBEsol": 2.27, "RPBE": 2.25}, "easiest_direction_less_the_perfect_crystal_eV": {"r²SCAN": -2.18, "PBEsol": -2.57, "RPBE": -1.96}, "agreement": "The methods agree on the sign. In r²SCAN, PBEsol and RPBE the activation energy is lower along the interface. They span 0.61 eV, or 24% of the largest.", "with_the_segregation_energy_counted": {"about": "That difference plus the segregation energy is the change in the activation energy of the flux of Re, while it's dilute and in equilibrium with the perfect crystal. A strongly bound one soon fills its sites, and then gains less.", "easiest_direction_less_the_perfect_crystal_eV": {"r²SCAN": -2.78, "PBEsol": -3.18, "RPBE": -2.53}, "agreement": "The methods agree on the sign. In r²SCAN, PBEsol and RPBE that flux has a lower activation energy along the interface. They span 0.65 eV, or 20% of the largest."}, "log10_rates": {"about": "The common logarithm of (kT/h) exp(−E/kT), per second, with that activation energy as E. The prefactor is assumed, and entropies and correlation are left out, so it may be off by a few powers of ten.", "at_100_C": {"easiest direction": {"r²SCAN": -25.1, "PBEsol": -26.1, "RPBE": -25.2, "spread": 1.0}, "perfect crystal": {"r²SCAN": -54.5, "PBEsol": -60.9, "RPBE": -51.7, "spread": 9.2}}, "at_400_C": {"easiest direction": {"r²SCAN": -7.9, "PBEsol": -8.5, "RPBE": -8.0, "spread": 0.6}, "perfect crystal": {"r²SCAN": -24.2, "PBEsol": -27.7, "RPBE": -22.6, "spread": 5.1}}}}, "structures": {"of": "Re as an interstitial, or on a site beside an interstitial Ir atom, at the interface, relaxed in r²SCAN", "cell_A": [[9.5154, 2.3545, 0.0], [-6.7967, 7.0634, 0.0], [0.8996, 0.0481, 23.8872]], "interface_at_z_A": 11.94, "symbols": "Si Si Si Si O O O O O O O O Ir Ir Ir Ir Ir Ir Ir Ir Ir Ir Ir Ir Ir O O O O O O O O Si Si Si Si O O O O O O O O Si Si Si Si O O O O O O O O Si Si Si Si O O O O O O O O Si Si Si Si O O O O O O O O Ir Ir Ir Ir Ir Ir Ir Ir Ir Ir Ir Ir Ir Ir Ir Ir Ir Ir Ir Ir Ir Ir Ir Ir Ir Ir Ir Ir Ir Ir Ir Ir Ir Ir Ir Ir Ir Ir Ir Ir Ir Ir Ir Ir Ir Ir Ir Ir Ir Ir Ir Ir Ir Ir Ir Ir Ir Ir Ir Ir Ir Ir Ir Ir Ir Re", "lowest_form_A": [[6.92, 3.02, 21.11], [3.66, 5.94, 20.97], [1.98, 1.24, 21.06], [-1.11, 5.53, 21.12], [6.95, 1.86, 22.28], [3.87, 4.54, 21.79], [-5.1, 6.9, 21.82], [-1.07, 4.18, 21.99], [-1.36, 6.79, 22.16], [1.69, 2.42, 22.22], [2.85, 6.95, 21.95], [6.92, 4.42, 21.89], [-5.23, 6.78, 23.82], [-0.68, 2.0, 0.01], [-2.09, 4.31, 0.05], [-2.53, 6.75, 23.87], [1.99, 2.03, 0.01], [0.62, 4.4, 0.06], [-0.79, 6.67, 0.04], [4.71, 2.02, 0.02], [4.2, 4.46, 23.78], [2.86, 6.81, 23.87], [7.37, 2.01, 0.01], [6.94, 4.45, 23.86], [4.71, 6.74, 0.04], [-2.16, 7.52, 13.06], [1.84, 5.08, 12.97], [0.38, 0.15, 12.64], [6.35, 5.2, 13.75], [0.66, 7.46, 13.04], [3.69, 2.95, 13.2], [5.57, 7.68, 12.92], [-0.49, 2.65, 12.8], [0.91, 6.08, 13.84], [4.42, 1.68, 14.03], [5.68, 6.68, 14.15], [-0.07, 1.35, 13.68], [5.72, 2.63, 14.49], [1.68, 6.4, 15.24], [1.23, 1.74, 14.54], [-2.94, 5.02, 15.28], [-0.48, 5.33, 14.29], [3.66, 1.33, 15.39], [4.24, 6.19, 14.7], [8.3, 3.12, 14.68], [6.97, 2.9, 15.55], [3.11, 5.99, 15.84], [2.1, 1.24, 15.8], [-1.36, 5.15, 15.62], [6.96, 1.61, 16.48], [3.09, 4.45, 16.34], [-5.05, 6.79, 16.17], [-1.04, 3.78, 16.42], [-1.18, 6.4, 16.6], [1.83, 2.22, 17.04], [3.46, 6.93, 17.09], [6.67, 4.2, 16.46], [-0.51, 7.58, 17.45], [2.44, 3.61, 17.58], [3.93, 8.4, 17.51], [7.48, 5.27, 17.37], [-1.7, 8.19, 18.35], [1.23, 4.45, 18.24], [2.7, 9.26, 18.07], [6.39, 6.15, 18.16], [0.71, 7.04, 18.34], [3.6, 3.28, 18.64], [-4.43, 5.98, 18.64], [-1.11, 2.19, 18.45], [1.26, 5.78, 19.17], [4.43, 2.15, 19.42], [-3.54, 4.82, 19.34], [9.18, 3.34, 19.15], [5.64, 2.88, 20.17], [2.79, 5.92, 19.61], [1.0, 1.55, 19.83], [-2.22, 5.51, 19.96], [0.35, 5.66, 20.48], [3.48, 1.38, 20.48], [5.14, 6.47, 20.52], [8.24, 2.69, 20.27], [-4.82, 5.97, 2.13], [0.62, 1.24, 2.19], [-0.74, 3.59, 2.2], [-2.12, 5.93, 2.2], [3.33, 1.25, 2.13], [1.99, 3.6, 2.18], [0.61, 5.97, 2.12], [-0.75, 8.31, 2.22], [4.68, 3.61, 2.11], [3.32, 5.96, 2.14], [1.98, 8.32, 2.11], [7.42, 3.61, 2.12], [6.03, 5.94, 2.17], [-3.48, 5.17, 4.38], [-4.84, 7.51, 4.36], [0.61, 2.8, 4.39], [-0.76, 5.16, 4.37], [-2.12, 7.52, 4.4], [3.32, 2.8, 4.36], [1.97, 5.16, 4.37], [0.6, 7.51, 4.36], [6.04, 2.81, 4.38], [4.67, 5.16, 4.38], [3.32, 7.51, 4.38], [8.76, 2.81, 4.36], [-2.12, 2.8, 4.36], [-2.13, 4.38, 6.59], [-3.48, 6.73, 6.62], [1.96, 2.03, 6.61], [0.6, 4.38, 6.6], [-0.77, 6.73, 6.58], [4.67, 2.03, 6.6], [3.32, 4.38, 6.6], [1.93, 6.74, 6.57], [7.38, 2.03, 6.6], [6.02, 4.38, 6.58], [4.67, 6.74, 6.6], [-6.2, 6.73, 6.58], [-0.76, 2.03, 6.59], [-0.78, 3.6, 8.76], [-2.15, 5.96, 8.83], [3.3, 1.23, 8.87], [1.94, 3.59, 8.86], [0.57, 5.96, 8.8], [-0.79, 8.3, 8.85], [4.65, 3.58, 8.77], [3.25, 5.94, 8.78], [1.91, 8.29, 8.77], [7.38, 3.58, 8.79], [6.03, 5.94, 8.82], [-4.86, 5.94, 8.78], [0.59, 1.25, 8.76], [0.53, 2.83, 10.97], [-0.82, 5.16, 10.93], [-2.14, 7.52, 11.04], [3.26, 2.79, 11.02], [1.92, 5.16, 11.0], [0.57, 7.51, 11.04], [6.13, 2.78, 11.04], [4.61, 5.28, 10.96], [3.28, 7.48, 10.9], [8.76, 2.77, 10.9], [-2.1, 2.84, 10.99], [-3.53, 5.19, 10.99], [1.89, 0.48, 10.97], [5.24, 4.06, 12.8]], "top_of_the_easiest_route_A": [[6.92, 3.02, 21.11], [3.66, 5.94, 20.97], [1.98, 1.24, 21.06], [-1.11, 5.53, 21.12], [6.95, 1.86, 22.28], [3.87, 4.54, 21.79], [-5.1, 6.9, 21.82], [-1.07, 4.18, 21.99], [-1.36, 6.79, 22.16], [1.69, 2.42, 22.22], [2.85, 6.95, 21.95], [6.92, 4.42, 21.89], [-5.23, 6.78, 23.82], [-0.68, 2.0, 0.01], [-2.09, 4.31, 0.05], [-2.53, 6.75, 23.87], [1.99, 2.03, 0.01], [0.62, 4.4, 0.06], [-0.79, 6.67, 0.04], [4.71, 2.02, 0.02], [4.2, 4.46, 23.78], [2.86, 6.81, 23.87], [7.37, 2.01, 0.01], [6.94, 4.45, 23.86], [4.71, 6.74, 0.04], [-2.08, 7.18, 13.08], [1.89, 5.01, 13.05], [-0.4, 0.57, 12.85], [5.29, 5.26, 12.99], [0.69, 7.41, 13.04], [3.38, 2.48, 12.91], [4.01, 7.61, 13.1], [-1.38, 3.07, 13.24], [1.01, 6.08, 13.88], [4.26, 1.54, 13.87], [4.99, 6.58, 13.86], [-0.68, 1.7, 13.94], [5.47, 2.43, 14.48], [1.73, 6.41, 15.28], [0.74, 1.96, 14.69], [-3.03, 4.97, 14.55], [-0.5, 5.36, 14.46], [3.29, 1.13, 15.09], [4.41, 6.02, 15.24], [7.88, 3.35, 15.01], [6.52, 2.78, 15.65], [3.05, 5.93, 16.07], [1.8, 1.21, 15.68], [-1.7, 5.06, 15.59], [6.71, 1.4, 16.46], [2.85, 4.4, 16.52], [-5.33, 6.74, 16.07], [-1.58, 3.62, 16.27], [-1.62, 6.26, 16.63], [1.79, 2.06, 17.05], [3.29, 6.93, 17.3], [6.2, 3.96, 16.74], [-0.69, 7.35, 17.45], [2.34, 3.42, 17.69], [3.83, 8.42, 17.51], [7.14, 5.1, 17.41], [-1.7, 7.99, 18.51], [1.15, 4.15, 18.5], [2.63, 9.29, 18.1], [6.2, 6.11, 18.22], [0.58, 6.65, 18.12], [3.6, 3.11, 18.63], [-4.44, 6.04, 18.56], [-1.23, 2.18, 18.39], [1.22, 5.62, 19.19], [4.45, 2.05, 19.47], [-3.6, 4.88, 19.34], [9.14, 3.4, 19.15], [5.66, 2.86, 20.16], [2.76, 5.82, 19.63], [1.0, 1.58, 19.82], [-2.22, 5.47, 19.94], [0.34, 5.75, 20.52], [3.5, 1.34, 20.56], [5.08, 6.57, 20.54], [8.26, 2.74, 20.31], [-4.79, 5.97, 2.13], [0.66, 1.23, 2.18], [-0.7, 3.58, 2.19], [-2.08, 5.93, 2.21], [3.36, 1.25, 2.13], [2.04, 3.61, 2.17], [0.65, 5.97, 2.12], [-0.71, 8.3, 2.22], [4.72, 3.6, 2.12], [3.36, 5.96, 2.14], [2.02, 8.33, 2.1], [7.46, 3.6, 2.11], [6.08, 5.94, 2.16], [-3.4, 5.16, 4.38], [-4.76, 7.5, 4.36], [0.69, 2.8, 4.38], [-0.68, 5.15, 4.37], [-2.03, 7.52, 4.4], [3.41, 2.81, 4.36], [2.05, 5.16, 4.36], [0.69, 7.5, 4.36], [6.12, 2.8, 4.38], [4.76, 5.15, 4.37], [3.41, 7.49, 4.38], [8.84, 2.8, 4.36], [-2.04, 2.8, 4.35], [-2.0, 4.36, 6.59], [-3.38, 6.73, 6.6], [2.08, 2.02, 6.59], [0.72, 4.38, 6.59], [-0.64, 6.74, 6.6], [4.79, 2.02, 6.6], [3.44, 4.37, 6.62], [2.09, 6.73, 6.56], [7.51, 2.02, 6.6], [6.15, 4.37, 6.58], [4.79, 6.72, 6.6], [-6.1, 6.73, 6.56], [-0.64, 2.0, 6.58], [-0.62, 3.59, 8.75], [-1.97, 5.94, 8.75], [3.48, 1.23, 8.79], [2.13, 3.61, 8.81], [0.79, 5.98, 8.76], [-0.6, 8.27, 8.85], [4.82, 3.59, 8.83], [3.48, 5.93, 8.89], [2.11, 8.28, 8.86], [7.54, 3.59, 8.8], [6.18, 5.94, 8.79], [-4.72, 5.93, 8.76], [0.73, 1.21, 8.77], [0.8, 2.77, 10.89], [-0.44, 5.08, 10.93], [-1.96, 7.51, 10.99], [3.5, 2.76, 10.97], [2.13, 5.13, 11.05], [0.76, 7.5, 11.03], [6.22, 2.8, 10.93], [4.91, 5.15, 11.04], [3.57, 7.52, 11.08], [8.93, 2.82, 10.93], [-1.89, 2.8, 11.03], [-3.35, 5.16, 10.96], [2.13, 0.43, 10.9], [-1.8, 5.03, 12.78]]}, "notes_on_the_results": {"doubts": ["For Re in place of Ir, with one Ir vacancy, at the interface: the final single point at its highest point along [-101] is magnetic, which lowers it by 0.17 eV in r²SCAN and 0.07 eV in RPBE, and it wasn't relaxed in that state.", "For Re in place of Ir, with one Ir vacancy, at the interface: the final single point at its highest point along [1-21] is magnetic, which lowers it by 0.17 eV in r²SCAN and 0.07 eV in RPBE, and it wasn't relaxed in that state.", "For Re as an interstitial, or on a site beside an interstitial Ir atom, at the interface: in this narrow cell it can travel through its periodic image, by a closed row of displaced atoms or by leaving a part of itself behind, which is no lone defect's route. Such forms, and the hops whose proposed paths do so, were set aside. ", "For Re in place of Ir, with one Ir vacancy, in the perfect crystal: the final single point at its highest point in any direction is magnetic, which lowers it by 0.19 eV in r²SCAN and 0.07 eV in RPBE, and it wasn't relaxed in that state."]}, "run_times": ["search for forms and paths on the learned potential PET-MAD, 38 runs (107 to 147 atoms): 2 to 4,530 s each on 8 vCPUs (AMD EPYC, Intel Xeon).", "search for forms and paths on the learned potential PET-MAD, 3 runs (145 to 147 atoms): 2,706 to 8,348 s each on 16 vCPUs (AMD EPYC, Intel Xeon).", "force constants on the learned potential PET-MAD, from which DFT's optimiser starts, 31 runs (145 to 147 atoms): 45 to 286 s each on 8 vCPUs (AMD EPYC, Intel Xeon).", "r²SCAN relaxations of forms, paths and saddles in the DFT code, 41 runs (145 to 147 atoms): 13 to 402 s each on one H100.", "r²SCAN single point, with a search for lower electronic states, in the DFT code, 11 runs (145 to 147 atoms): 50 to 81 s each on one H100.", "PBEsol stresses of the perfect crystal, for its lattice, in the DFT code (1 atoms): 5 s on 16 vCPUs (AMD EPYC).", "PBEsol single point, with a search for lower electronic states, in the DFT code, 10 runs (107 to 147 atoms): 23 to 42 s each on one H100.", "RPBE stresses of the perfect crystal, for its lattice, in the DFT code (1 atoms): 5 s on 16 vCPUs (AMD EPYC).", "RPBE single point, with a search for lower electronic states, in the DFT code, 10 runs (107 to 147 atoms): 25 to 41 s each on one H100.", "r²SCAN single point, with a search for lower electronic states, in the DFT code, 8 runs (107 to 146 atoms): 41 to 58 s each on one H200.", "PBEsol single point, with a search for lower electronic states, in the DFT code, 2 runs (108 to 146 atoms): 22 s each on one H200.", "RPBE single point, with a search for lower electronic states, in the DFT code, 2 runs (108 to 146 atoms): 22 to 29 s each on one H200.", "r²SCAN relaxations of forms, paths and saddles in the DFT code, 5 runs (107 to 108 atoms): 296 to 993 s each on 8 vCPUs (AMD EPYC)."]}